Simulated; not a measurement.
{"formula": "MgAl2O4", "space_group": "R3m", "property": "electric field gradients and quadrupole couplings", "method": {"name": "r²SCAN", "program": "dft", "known_error": "In our tests on 74 crystals, 83 quadrupole couplings of various elements lay typically 10% from the measured ones, and within 25% four times in five, though small ones can be far off."}, "notes": ["The gradients are for atoms at rest. Vzz is the tensor's principal value of largest size. A coupling is the size of eQVzz/h, for the isotope's tabulated quadrupole moment Q (Stone, IAEA, INDC(NDS)-0833, 2021). A site's number counts its element's sites in the structure's order.", "The remaining notes are on the crystal's structure and ground state.", "The gap in r²SCAN is typically 20 to 30% too narrow, by our tests."], "caution": "Some of these results are doubtful; see the notes after them.", "values": {"sites": {"Mg1": {"Vzz_1e21_V_per_m2": 1.17, "asymmetry": 0.0, "isotope": "25Mg", "quadrupole_coupling_size_MHz": 5.64, "highest_NQR_line_MHz": 1.69}, "Mg2": {"Vzz_1e21_V_per_m2": 0.02, "asymmetry": 0.0, "isotope": "25Mg", "quadrupole_coupling_size_MHz": 0.098, "highest_NQR_line_MHz": 0.029}, "Mg3": {"Vzz_1e21_V_per_m2": -0.63, "asymmetry": 0.0, "isotope": "25Mg", "quadrupole_coupling_size_MHz": 3.04, "highest_NQR_line_MHz": 0.913}, "Mg4": {"Vzz_1e21_V_per_m2": -0.4, "asymmetry": 0.0, "isotope": "25Mg", "quadrupole_coupling_size_MHz": 1.93, "highest_NQR_line_MHz": 0.58}, "Mg5": {"Vzz_1e21_V_per_m2": -0.69, "asymmetry": 0.0, "isotope": "25Mg", "quadrupole_coupling_size_MHz": 3.34, "highest_NQR_line_MHz": 1.0}, "Mg6": {"Vzz_1e21_V_per_m2": 0.29, "asymmetry": 0.0, "isotope": "25Mg", "quadrupole_coupling_size_MHz": 1.42, "highest_NQR_line_MHz": 0.425}, "Mg7": {"Vzz_1e21_V_per_m2": 0.27, "asymmetry": 0.0, "isotope": "25Mg", "quadrupole_coupling_size_MHz": 1.29, "highest_NQR_line_MHz": 0.386}, "Mg8": {"Vzz_1e21_V_per_m2": -0.55, "asymmetry": 0.0, "isotope": "25Mg", "quadrupole_coupling_size_MHz": 2.65, "highest_NQR_line_MHz": 0.794}, "Al1": {"Vzz_1e21_V_per_m2": 0.149, "asymmetry": 0.0, "Vzz_axis": "along c (towards a neighbouring O)", "isotope": "27Al", "quadrupole_coupling_size_MHz": 0.527, "highest_NQR_line_MHz": 0.158}, "Al2": {"Vzz_1e21_V_per_m2": 0.182, "asymmetry": 0.0, "Vzz_axis": "along c (towards a neighbouring O)", "isotope": "27Al", "quadrupole_coupling_size_MHz": 0.644, "highest_NQR_line_MHz": 0.193}, "Al3": {"Vzz_1e21_V_per_m2": -0.92, "asymmetry": 0.0, "Vzz_axis": "along c", "isotope": "27Al", "quadrupole_coupling_size_MHz": 3.27, "highest_NQR_line_MHz": 0.98}, "Al4": {"Vzz_1e21_V_per_m2": -0.22, "asymmetry": 0.0, "Vzz_axis": "along c (towards a neighbouring O)", "isotope": "27Al", "quadrupole_coupling_size_MHz": 0.771, "highest_NQR_line_MHz": 0.231}, "Al5": {"Vzz_1e21_V_per_m2": 1.4, "asymmetry": 0.24, "Vzz_axis": "towards a neighbouring O", "isotope": "27Al", "quadrupole_coupling_size_MHz": 4.95, "highest_NQR_line_MHz": 1.47}, "Al6": {"Vzz_1e21_V_per_m2": 1.24, "asymmetry": 0.26, "Vzz_axis": "towards a neighbouring O", "isotope": "27Al", "quadrupole_coupling_size_MHz": 4.39, "highest_NQR_line_MHz": 1.3}, "Al7": {"Vzz_1e21_V_per_m2": 1.98, "asymmetry": 0.17, "Vzz_axis": "towards a neighbouring O", "isotope": "27Al", "quadrupole_coupling_size_MHz": 7.01, "highest_NQR_line_MHz": 2.09}, "Al8": {"Vzz_1e21_V_per_m2": -0.82, "asymmetry": 0.19, "Vzz_axis": "at 65° to its shortest bond (to O)", "isotope": "27Al", "quadrupole_coupling_size_MHz": 2.91, "highest_NQR_line_MHz": 0.866}, "O1": {"Vzz_1e21_V_per_m2": -1.14, "asymmetry": 0.0, "isotope": "17O", "quadrupole_coupling_size_MHz": 0.704, "highest_NQR_line_MHz": 0.211}, "O2": {"Vzz_1e21_V_per_m2": 3.95, "asymmetry": 0.0, "isotope": "17O", "quadrupole_coupling_size_MHz": 2.45, "highest_NQR_line_MHz": 0.734}, "O3": {"Vzz_1e21_V_per_m2": -1.34, "asymmetry": 0.0, "isotope": "17O", "quadrupole_coupling_size_MHz": 0.827, "highest_NQR_line_MHz": 0.248}, "O4": {"Vzz_1e21_V_per_m2": 4.31, "asymmetry": 0.0, "isotope": "17O", "quadrupole_coupling_size_MHz": 2.67, "highest_NQR_line_MHz": 0.801}, "O5": {"Vzz_1e21_V_per_m2": -1.3, "asymmetry": 0.0, "isotope": "17O", "quadrupole_coupling_size_MHz": 0.803, "highest_NQR_line_MHz": 0.241}, "O6": {"Vzz_1e21_V_per_m2": 3.88, "asymmetry": 0.0, "isotope": "17O", "quadrupole_coupling_size_MHz": 2.4, "highest_NQR_line_MHz": 0.721}, "O7": {"Vzz_1e21_V_per_m2": -1.13, "asymmetry": 0.0, "isotope": "17O", "quadrupole_coupling_size_MHz": 0.698, "highest_NQR_line_MHz": 0.209}, "O8": {"Vzz_1e21_V_per_m2": -0.79, "asymmetry": 0.0, "isotope": "17O", "quadrupole_coupling_size_MHz": 0.492, "highest_NQR_line_MHz": 0.148}, "O9": {"Vzz_1e21_V_per_m2": -1.58, "asymmetry": 0.59, "isotope": "17O", "quadrupole_coupling_size_MHz": 0.976, "highest_NQR_line_MHz": 0.276}, "O10": {"Vzz_1e21_V_per_m2": -4.69, "asymmetry": 0.98, "isotope": "17O", "quadrupole_coupling_size_MHz": 2.9, "highest_NQR_line_MHz": 0.77}, "O11": {"Vzz_1e21_V_per_m2": -4.51, "asymmetry": 1.0, "isotope": "17O", "quadrupole_coupling_size_MHz": 2.79, "highest_NQR_line_MHz": 0.739}, "O12": {"Vzz_1e21_V_per_m2": -3.88, "asymmetry": 0.87, "isotope": "17O", "quadrupole_coupling_size_MHz": 2.4, "highest_NQR_line_MHz": 0.649}, "O13": {"Vzz_1e21_V_per_m2": -2.74, "asymmetry": 0.72, "isotope": "17O", "quadrupole_coupling_size_MHz": 1.7, "highest_NQR_line_MHz": 0.471}, "O14": {"Vzz_1e21_V_per_m2": -3.36, "asymmetry": 0.43, "isotope": "17O", "quadrupole_coupling_size_MHz": 2.08, "highest_NQR_line_MHz": 0.603}, "O15": {"Vzz_1e21_V_per_m2": -3.26, "asymmetry": 0.48, "isotope": "17O", "quadrupole_coupling_size_MHz": 2.02, "highest_NQR_line_MHz": 0.581}, "O16": {"Vzz_1e21_V_per_m2": -1.61, "asymmetry": 0.31, "isotope": "17O", "quadrupole_coupling_size_MHz": 0.994, "highest_NQR_line_MHz": 0.293}}}, "structure": {"cell": {"a": 5.701, "c": 56.127}, "sites": [["Mg", "3a", 0, 0, 0], ["Mg", "3a", 0, 0, 0.0605], ["Mg", "3a", 0, 0, 0.1549], ["Mg", "3a", 0, 0, 0.3114], ["Mg", "3a", 0, 0, 0.4046], ["Mg", "3a", 0, 0, 0.561], ["Mg", "3a", 0, 0, 0.8106], ["Mg", "3a", 0, 0, 0.9051], ["Al", "3a", 0, 0, 0.2496], ["Al", "3a", 0, 0, 0.5002], ["Al", "3a", 0, 0, 0.656], ["Al", "3a", 0, 0, 0.7504], ["Al", "9b", 0.1623, 0.8377, 0.1138], ["Al", "9b", 0.1621, 0.8379, 0.8639], ["Al", "9b", 0.1639, 0.8361, 0.3637], ["Al", "9b", 0.1642, 0.8358, 0.6142], ["O", "3a", 0, 0, 0.0953], ["O", "3a", 0, 0, 0.2165], ["O", "3a", 0, 0, 0.3453], ["O", "3a", 0, 0, 0.4669], ["O", "3a", 0, 0, 0.5961], ["O", "3a", 0, 0, 0.7176], ["O", "3a", 0, 0, 0.8454], ["O", "3a", 0, 0, 0.9637], ["O", "9b", 0.1463, 0.8537, 0.6774], ["O", "9b", 0.1604, 0.8396, 0.1782], ["O", "9b", 0.1597, 0.8403, 0.4282], ["O", "9b", 0.1634, 0.8366, 0.9281], ["O", "9b", 0.1793, 0.8207, 0.048], ["O", "9b", 0.1803, 0.8197, 0.5487], ["O", "9b", 0.1804, 0.8196, 0.7985], ["O", "9b", 0.1857, 0.8143, 0.3003]], "relaxed_in": "r²SCAN", "starting_structure": "a calculated one from the Materials Project"}, "ground_state": {"method": "r²SCAN", "program": "dft", "energy_above_hull_meV_per_atom": 31, "magnetic_order": "none"}, "notes_on_the_results": {"notes": ["By Löwdin's projections, Al5's p orbital along the axis of Vzz holds 0.42 electrons, and the two across it 0.44 each on average; Al6's p orbital along the axis of Vzz holds 0.42 electrons, and the two across it 0.44 each on average; Al7's p orbital along the axis of Vzz holds 0.42 electrons, and the two across it 0.44 each on average. These counts move charge from anions to cations, so they compare only between sites with like neighbours, and to about 0.03 electron. In our tests an imbalance of under 0.2 electron followed the gradient poorly.", "Where the asymmetry is near 1, Vzz's sign and axis say little.", "The remaining notes are on the crystal's structure and ground state.", "The crystal lies 31 meV per atom above another structure of this formula, a measured one (COD 9005807) in space group Fd-3m."]}, "run_times": {"this_property": ["r²SCAN single point with electric field gradients (56 atoms, 100 k-points): 37 s on 16 vCPUs (Intel Xeon).", "r²SCAN single point (56 atoms, 100 k-points): 53 s on 16 vCPUs (Intel Xeon).", "Together these used 24 vCPU-minutes."]}}